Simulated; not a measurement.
{"material": "CoGa on O-terminated diamond(001)", "family": "contacts to diamond", "design": {"semiconductor": "diamond", "face": "(001)", "contact": "CoGa", "termination": "O"}, "name": "CoGa on O-terminated diamond(001)", "semiconductor": "diamond", "semiconductor_face": "(001)", "contact": "CoGa", "contact_structure": "CsCl type", "contact_space_group": "Pm-3m", "spin": "parallel moments", "terminating_element": "O", "segregated_element": null, "method": "Periodic cells of alternating semiconductor and contact, each with two interfaces and its own orientation of the contact, which takes the strain. The learned potential PET-MAD chose each cell's endings and arrangement. Our DFT code then relaxed all but the semiconductor's middle in r²SCAN (PAW, 480 eV). A barrier joins r²SCAN's Fermi level to the bulk's HSE06 band edges through the electrostatic potential in that middle, with spin–orbit coupling in the valence edge. It and the interface energy are means of the cell's two interfaces. The interface energy is against the bulk semiconductor and the strained contact, whose strain energy is the learned potential's, at the chemical potentials given, which are in the middle of any range that is left free, and against the pure element for any added atoms. That with no reservoir has each cell at the potentials that favour it least, of those that the two crystals allow. A relaxation has settled once its forces are under 0.12 eV/Å and the next step promises under 0.03 eV, or once they are under 0.35 eV/Å and two steps have gained under 0.03 eV.", "check_against_measurements": {"summary": "This method failed its comparison with measurements on such contacts. Against published hole barriers of 38 contacts on bare or terminated diamond, it was 0.62 eV off (root mean square), and 0.31 eV too high on average. The difference between two contacts or terminations was 0.66 eV off, which ties with the 0.67 eV of predicting none. Compounds and interface energies are unchecked. That comparison came before terminated faces were made to keep their order, and a rerun of most of those cases was no better. The calculated gap is 5.30 eV, against a measured 5.47 (as quoted by Baumann and Nemanich, Journal of Applied Physics 83, 2072, 1998). So these values are this method's, and aren't known to be a real contact's.", "properties": {}}, "notes": ["with one cell, the barrier is that of the arrangement found, and another search could give a different one", "the interface energy includes the added atoms' binding, against their own gas or crystal, so it can be negative", "every interface is clean and at 0 K; the search lets the outer 3 to 4 Å of each crystal mix, which for a reactive metal can take up most or all of the contact, as that may be only 11 Å thick", "the search is short and can miss the lowest arrangement, and the barriers have no image lowering or band bending", "the k-mesh is shifted to leave out the zone's centre, so states at a band's very edge aren't sampled; a negative barrier means that the Fermi level lies in the band, and its size is rough", "VASP supplied the band edges' small steps from the k-mesh to the true extrema, and the spin–orbit shift", "each face has one terminating atom for each of its outer atoms, and the search favoured arrangements that keep that layer on it under the contact", "the learned potential has no spin; in r²SCAN the moments were set parallel and no other order was tried, though the real crystal may be antiferromagnetic or nonmagnetic"], "electron_barrier_eV": 3.55, "hole_barrier_eV": 1.75, "hse06_band_gap_eV": 5.3, "interface_energy_J_per_m2": -1.8, "interface_energy_with_no_reservoir_J_per_m2": -1.62, "values_are": "means over the cells", "cells_without_a_result": 0, "barrier_standard_error_eV": 0.52, "barrier_standard_error_is": "from the 0.52 eV by which such a contact's cells usually scatter", "chemical_potentials_against_the_elements_eV": {"C": 0.0, "Co": -0.18, "Ga": -0.18}, "cells": [{"contact_face": "(100)", "contact_strains_percent": [-1.3, -1.3], "area_angstrom2": 31.7, "formula": "C90Co16Ga20O10", "electron_barrier_eV": 3.55, "hole_barrier_eV": 1.75, "interface_energy_J_per_m2": -1.8, "rough_electron_barriers_at_the_semiconductors_upper_and_lower_faces_from_the_field_in_its_middle_eV": [3.64, 3.45], "k_mesh": [6, 6, 1], "largest_force_eV_per_angstrom": 0.339, "relaxation_settled": true, "thickest_mixed_layer_angstrom": 0.0, "contact_atoms": 36, "contact_atoms_over_3.6_angstrom_from_the_semiconductors": 28, "structure_from_the_learned_potential": {"lattice_angstrom": [[2.518, 5.035, 0.0], [-5.035, 2.518, 0.0], [1.602, -2.392, 32.279]], "species": ["Ga", "Ga", "Ga", "Ga", "Co", "Co", "Co", "Co", "Ga", "Ga", "Ga", "Ga", "O", "O", "O", "O", "O", "C", "C", "C", "C", "C", "C", "C", "C", "C", "C", "C", "C", "C", "C", "C", "C", "C", "C", "C", "C", "C", "C", "C", "C", "C", "C", "C", "C", "C", "C", "C", "C", "C", "C", "C", "C", "C", "C", "C", "C", "C", "C", "C", "C", "C", "C", "C", "C", "C", "C", "C", "C", "C", "C", "C", "C", "C", "C", "C", "C", "C", "C", "C", "C", "C", "C", "C", "C", "C", "C", "C", "C", "C", "C", "C", "C", "C", "C", "C", "C", "C", "C", "C", "C", "C", "C", "C", "C", "C", "C", "O", "O", "O", "O", "O", "Ga", "Ga", "Ga", "Ga", "Co", "Co", "Co", "Co", "Ga", "Ga", "Ga", "Ga", "Co", "Co", "Co", "Co", "Ga", "Ga", "Ga", "Ga", "Co", "Co", "Co", "Co"], "cartesian_positions_angstrom": [[-2.689, 6.591, -12.819], [-0.052, 5.293, -12.814], [-3.916, 4.056, -12.78], [-1.364, 2.75, -12.759], [-1.976, 4.704, -11.542], [-3.306, 2.133, -11.435], [0.461, 3.372, -11.26], [-0.693, 0.929, -11.236], [-0.123, 5.345, -10.019], [-2.629, 6.5, -10.01], [-2.792, 3.573, -9.728], [-0.12, 2.522, -8.996], [-2.869, 5.119, -8.513], [-1.937, 2.547, -8.334], [-0.628, 4.893, -8.231], [-3.963, 2.487, -7.824], [1.449, 5.088, -7.815], [-2.666, 2.52, -7.181], [0.147, 5.013, -7.17], [-3.057, 5.052, -7.102], [0.402, 2.502, -7.023], [-5.041, 2.529, -6.967], [-2.583, 3.781, -6.289], [0.004, 6.291, -6.291], [0.057, 3.766, -6.237], [-2.577, 6.276, -6.196], [0.042, 1.285, -6.159], [-1.264, 3.788, -5.41], [-1.262, 6.259, -5.374], [-1.262, 1.284, -5.354], [1.25, 3.803, -5.279], [-3.766, 3.748, -5.286], [-1.256, 5.032, -4.478], [-1.269, 2.525, -4.476], [-3.772, 2.5, -4.443], [1.256, 5.051, -4.432], [-3.774, 5.035, -4.422], [0.0, 5.036, -3.561], [-2.518, 2.518, -3.561], [-2.518, 5.036, -3.561], [0.0, 0.0, -3.561], [0.0, 2.518, -3.561], [0.0, 6.294, -2.67], [-2.518, 3.777, -2.67], [-2.518, 6.294, -2.67], [0.0, 1.259, -2.67], [0.0, 3.777, -2.67], [1.259, 3.777, -1.78], [-1.259, 1.259, -1.78], [-1.259, 3.777, -1.78], [-1.259, 6.294, -1.78], [-3.777, 3.777, -1.78], [1.259, 5.036, -0.89], [-1.259, 2.518, -0.89], [-1.259, 5.036, -0.89], [-3.777, 2.518, -0.89], [1.259, 2.518, -0.89], [-2.518, 5.036, 0.0], [0.0, 0.0, 0.0], [0.0, 2.518, 0.0], [0.0, 5.036, 0.0], [-2.518, 2.518, 0.0], [-2.518, 6.294, 0.89], [0.0, 1.259, 0.89], [0.0, 3.777, 0.89], [-2.518, 1.259, 0.89], [-2.518, 3.777, 0.89], [-1.259, 3.777, 1.78], [-1.259, 6.294, 1.78], [-3.777, 3.777, 1.78], [1.259, 3.777, 1.78], [-1.259, 1.259, 1.78], [-1.259, 5.036, 2.67], [-3.777, 2.518, 2.67], [1.259, 2.518, 2.67], [1.259, 5.036, 2.67], [-1.259, 2.518, 2.67], [0.0, 2.518, 3.561], [0.0, 5.036, 3.561], [-2.518, 2.518, 3.561], [-2.518, 5.036, 3.561], [0.0, 0.0, 3.561], [0.001, 1.257, 4.448], [0.0, 6.296, 4.456], [-2.516, 6.295, 4.448], [-0.003, 3.781, 4.454], [-2.519, 3.771, 4.454], [1.263, 3.774, 5.315], [-1.262, 1.276, 5.334], [-3.771, 3.756, 5.337], [-1.27, 3.789, 5.366], [-1.254, 6.281, 5.365], [-3.772, 5.011, 6.176], [1.259, 5.058, 6.18], [-1.257, 2.549, 6.251], [-3.775, 2.473, 6.265], [-1.263, 5.044, 6.303], [0.044, 2.526, 7.056], [2.475, 5.01, 7.095], [0.058, 5.035, 7.14], [-2.591, 5.04, 7.161], [-2.499, 2.529, 7.199], [0.025, 1.257, 7.877], [0.39, 3.752, 7.926], [-3.015, 6.304, 7.987], [-2.338, 1.236, 8.072], [-2.633, 3.809, 8.077], [-1.051, 1.286, 8.721], [-3.922, 3.756, 8.741], [-0.575, 6.19, 9.167], [-0.07, 3.647, 9.228], [-2.746, 6.31, 9.346], [-1.686, 4.395, 9.846], [1.065, 3.14, 10.737], [-4.834, 2.828, 10.86], [-2.327, 1.577, 10.899], [-2.856, 3.668, 11.94], [-0.415, 2.231, 12.282], [-1.677, 6.046, 12.306], [0.89, 4.83, 12.372], [-1.048, 4.147, 13.628], [-3.554, 5.403, 13.687], [-4.757, 2.918, 13.7], [-2.318, 1.692, 13.702], [0.849, 4.795, 15.158], [-1.662, 6.048, 15.156], [-0.407, 2.281, 15.145], [-2.913, 3.547, 15.154], [-2.284, 1.648, 16.586], [-4.818, 2.911, 16.584], [-1.026, 4.166, 16.58], [-3.556, 5.434, 16.582], [0.856, 4.798, 18.025], [-1.655, 6.064, 18.0], [-0.4, 2.276, 18.006], [-2.93, 3.534, 18.016]]}, "structure_relaxed_in_r2scan": {"lattice_angstrom": [[2.518, 5.035, 0.0], [-5.035, 2.518, 0.0], [1.576, -2.326, 32.387]], "species": ["Ga", "Ga", "Ga", "Ga", "Co", "Co", "Co", "Co", "Ga", "Ga", "Ga", "Ga", "O", "O", "O", "O", "O", "C", "C", "C", "C", "C", "C", "C", "C", "C", "C", "C", "C", "C", "C", "C", "C", "C", "C", "C", "C", "C", "C", "C", "C", "C", "C", "C", "C", "C", "C", "C", "C", "C", "C", "C", "C", "C", "C", "C", "C", "C", "C", "C", "C", "C", "C", "C", "C", "C", "C", "C", "C", "C", "C", "C", "C", "C", "C", "C", "C", "C", "C", "C", "C", "C", "C", "C", "C", "C", "C", "C", "C", "C", "C", "C", "C", "C", "C", "C", "C", "C", "C", "C", "C", "C", "C", "C", "C", "C", "C", "O", "O", "O", "O", "O", "Ga", "Ga", "Ga", "Ga", "Co", "Co", "Co", "Co", "Ga", "Ga", "Ga", "Ga", "Co", "Co", "Co", "Co", "Ga", "Ga", "Ga", "Ga", "Co", "Co", "Co", "Co"], "cartesian_positions_angstrom": [[-2.646, 6.522, -12.864], [-0.029, 5.228, -12.856], [-3.871, 4.001, -12.835], [-1.33, 2.706, -12.796], [-1.947, 4.643, -11.563], [-3.266, 2.078, -11.491], [0.499, 3.305, -11.268], [-0.654, 0.873, -11.298], [-0.093, 5.321, -10.071], [-2.577, 6.457, -10.069], [-2.975, 3.597, -9.772], [-0.16, 2.673, -8.965], [-2.848, 5.126, -8.505], [-1.985, 2.537, -8.378], [-0.592, 4.823, -8.266], [-3.971, 2.485, -7.829], [1.447, 5.109, -7.812], [-2.679, 2.517, -7.197], [0.165, 5.004, -7.181], [-3.046, 5.056, -7.106], [0.394, 2.512, -7.021], [-5.044, 2.532, -6.968], [-2.581, 3.784, -6.298], [-0.002, 6.288, -6.309], [0.062, 3.773, -6.234], [-2.582, 6.281, -6.199], [0.041, 1.287, -6.168], [-1.262, 3.783, -5.418], [-1.264, 6.259, -5.377], [-1.263, 1.291, -5.36], [1.248, 3.808, -5.277], [-3.77, 3.748, -5.289], [-1.256, 5.023, -4.48], [-1.271, 2.53, -4.477], [-3.772, 2.499, -4.441], [1.257, 5.058, -4.433], [-3.772, 5.038, -4.422], [0.0, 5.036, -3.561], [-2.518, 2.518, -3.561], [-2.518, 5.036, -3.561], [0.0, 0.0, -3.561], [0.0, 2.518, -3.561], [0.0, 6.294, -2.67], [-2.518, 3.777, -2.67], [-2.518, 6.294, -2.67], [0.0, 1.259, -2.67], [0.0, 3.777, -2.67], [1.259, 3.777, -1.78], [-1.259, 1.259, -1.78], [-1.259, 3.777, -1.78], [-1.259, 6.294, -1.78], [-3.777, 3.777, -1.78], [1.259, 5.036, -0.89], [-1.259, 2.518, -0.89], [-1.259, 5.036, -0.89], [-3.777, 2.518, -0.89], [1.259, 2.518, -0.89], [-2.518, 5.036, 0.0], [0.0, 0.0, 0.0], [0.0, 2.518, 0.0], [0.0, 5.036, 0.0], [-2.518, 2.518, 0.0], [-2.518, 6.294, 0.89], [0.0, 1.259, 0.89], [0.0, 3.777, 0.89], [-2.518, 1.259, 0.89], [-2.518, 3.777, 0.89], [-1.259, 3.777, 1.78], [-1.259, 6.294, 1.78], [-3.777, 3.777, 1.78], [1.259, 3.777, 1.78], [-1.259, 1.259, 1.78], [-1.259, 5.036, 2.67], [-3.777, 2.518, 2.67], [1.259, 2.518, 2.67], [1.259, 5.036, 2.67], [-1.259, 2.518, 2.67], [0.0, 2.518, 3.561], [0.0, 5.036, 3.561], [-2.518, 2.518, 3.561], [-2.518, 5.036, 3.561], [0.0, 0.0, 3.561], [-0.001, 1.258, 4.442], [-0.005, 6.295, 4.452], [-2.519, 6.294, 4.447], [-0.004, 3.779, 4.448], [-2.517, 3.771, 4.454], [1.259, 3.778, 5.308], [-1.265, 1.272, 5.325], [-3.775, 3.754, 5.328], [-1.265, 3.786, 5.362], [-1.257, 6.279, 5.362], [-3.768, 5.011, 6.162], [1.262, 5.055, 6.179], [-1.249, 2.543, 6.245], [-3.77, 2.472, 6.26], [-1.262, 5.041, 6.295], [0.054, 2.515, 7.051], [2.479, 5.008, 7.095], [0.054, 5.02, 7.136], [-2.586, 5.021, 7.154], [-2.496, 2.52, 7.198], [0.039, 1.253, 7.878], [0.393, 3.742, 7.925], [-3.01, 6.291, 7.98], [-2.33, 1.221, 8.066], [-2.62, 3.799, 8.078], [-1.049, 1.281, 8.705], [-3.914, 3.733, 8.742], [-0.553, 6.183, 9.177], [-0.065, 3.634, 9.22], [-2.74, 6.28, 9.329], [-1.678, 4.417, 9.851], [1.07, 3.144, 10.739], [-4.816, 2.866, 10.909], [-2.297, 1.601, 10.9], [-2.839, 3.67, 11.968], [-0.404, 2.251, 12.303], [-1.654, 6.051, 12.297], [0.892, 4.84, 12.37], [-1.03, 4.164, 13.639], [-3.537, 5.422, 13.691], [-4.758, 2.923, 13.711], [-2.304, 1.696, 13.708], [0.859, 4.804, 15.179], [-1.65, 6.061, 15.178], [-0.395, 2.294, 15.162], [-2.902, 3.558, 15.172], [-2.271, 1.655, 16.62], [-4.808, 2.921, 16.616], [-1.012, 4.175, 16.617], [-3.546, 5.444, 16.617], [0.871, 4.807, 18.075], [-1.648, 6.074, 18.053], [-0.388, 2.283, 18.054], [-2.918, 3.543, 18.058]]}}], "notes_on_the_results": {"notes": ["the search could add or remove atoms at the chemical potentials given, as if from a reservoir, and the interface energy includes what that gained; had the two crystals been their only source, with pure elements left over, the same cells would give −1.62 J/m², or less if those elements reacted in turn"]}, "run_times": ["structure search with the learned potential PET-MAD (136 atoms): 1,303 s on 16 vCPUs (AMD EPYC).", "r²SCAN relaxation in our DFT code (136 atoms): 709 s on 16 vCPUs (Intel Xeon).", "r²SCAN single point in our DFT code (136 atoms): 14,767 s on 16 vCPUs (Intel Xeon)."]}